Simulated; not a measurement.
{"formula": "Y6Bi3SbAs2", "space_group": "C2/m", "property": "band gap", "method": {"name": "HSE06, without phonons or spin–orbit coupling, but for the values that name the coupling", "program": "dft", "known_error": "In our tests HSE06 closed several narrow gaps, of up to 0.3 eV, and an optical one of 0.75 eV. A zero can also be false where the real crystal has a lower symmetry."}, "structure": {"cell": {"a": 18.866, "b": 4.299, "c": 8.682, "beta": 103.78}, "sites": [["Y", "4i", 0.1678, 0, 0.5993], ["Y", "4i", 0.1721, 0, 0.0715], ["Y", "4i", 0.4928, 0, 0.249], ["Bi", "2a", 0, 0, 0], ["Bi", "4i", 0.3358, 0, 0.6683], ["Sb", "2c", 0, 0, 0.5], ["As", "4i", 0.3319, 0, 0.1648]], "relaxed_in": "r²SCAN+rVV10", "starting_structure": "a calculated one from the Alexandria database"}, "values": {"band_gap_eV": 0.0, "band_gap_with_spin_orbit_eV": 0.0}, "ground_state": {"method": "r²SCAN+rVV10", "program": "dft", "energy_above_hull_meV_per_atom": 29, "band_gap_eV": 0.0, "band_gap_with_spin_orbit_eV": 0.0, "magnetic_order": "none"}, "notes_on_the_results": {"notes": ["When HSE06 is made self-consistent with spin–orbit coupling, there is still no gap."]}, "run_times": {"this_property": ["HSE06 single point with band energies (12 atoms, 60 k-points, bands at 4 k-points): 43 s on 16 vCPUs (Intel Xeon).", "r²SCAN+SOC single point with band energies (12 atoms, 96 k-points, with a search for the band edges over many further k-points): 45 s on 16 vCPUs (AMD EPYC).", "HSE06+SOC single point with band energies (12 atoms, 60 k-points, bands at 2 k-points): 11 min on 16 vCPUs (Intel Xeon).", "r²SCAN single point (12 atoms, 36 k-points): 13 s on 4 vCPUs (Intel Xeon).", "r²SCAN single point (12 atoms, 288 k-points): 15 s on 16 vCPUs (AMD EPYC).", "r²SCAN single point with band energies (12 atoms, 135 k-points, bands at 196 k-points): 21 s on 16 vCPUs (Intel Xeon).", "Together these used 3.6 vCPU-hours."]}}